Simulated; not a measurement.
{"material": "amorphous As₃₁Te₅₃Se₁₆", "family": "selector and phase-change alloys", "design": {"base": "Te", "second": "As", "second_percent": 31, "third": "Se", "third_percent": 16, "fourth": null, "fourth_percent": 0}, "nominal_atomic_percent": {"As": 31.0, "Se": 16.0, "Te": 53.0}, "method": "A learned potential (a NEP) cooled 6 melts of about 100 atoms (starting temperature 1200 K) at 0.7 K/ps, under 0.3 GPa, and another, PET-MAD, annealed them. r²SCAN+rVV10 then relaxed each glass's atoms and volume at 0 K. The melts were cooled under a load, which was chosen to bring six trial glasses near their measured densities. So fast a quench leaves more disorder than a real glass has, and the composition may really crystallise or unmix. VASP then calculated the cells in r²SCAN+rVV10 at one k-point, without spin. A cell counts as relaxed if no force is over 0.15 eV/Å. A learned potential proposes how the ions follow a strain or a field, and directions in which it slides are pinned. That can leave one cell's modulus a fifth too high. The moduli are Voigt's averages, an upper bound. Neighbours are counted within 0.4 Å of the sum of their covalent radii but not across four-membered rings, and their means are over the atoms. The mean bond length averages each kind of bond's median. The formation energy is from the elements' crystals and molecules, whose runs had their own cutoff and k-meshes, with no correction. The electrons' responses are plain r²SCAN's. The spectrum is of independent electrons on a finer mesh, with the empty bands raised by HSE06's shift. Tauc's line is fitted where α is 100,000 to 400,000 per cm. The index is at 1550 nm, from that spectrum alone. The index leaves out the defects' absorption, below the Tauc gap or under 0.25 eV in r²SCAN. A nearly gapless cell's index can be a fifth from the others'.", "check_against_measurements": {"summary": "Against measurements on chalcogenide films and glasses, this method's mean error, and its root-mean-square error in a change, were: density 3% low and 4% (32 cases, and 1 with no value); Young's modulus 14% low and 20% (32 cases); index 7% high and 11% (18 cases); dielectric constant κ 4% high and 24% (8 cases, and 2 with no value); Tauc gap 22% low and 29% (27 cases). Over amorphous materials of all sorts, they were 1% high and 2% for 50 bond lengths, and 1% high and 13% for 53 coordination numbers. Between like materials the Tauc gap did no better than predicting no change. There were too few cases to judge dielectric constant κ. No formation energy or thermal conductivity was compared.", "properties": {"density": {"bar": "met", "least_change_taken_as_resolved": "10%"}, "Young's modulus": {"bar": "missed, with an error in a change of 20%, against a bar of 13% and 44% for predicting no change", "least_change_taken_as_resolved": "22%"}, "refractive index": {"bar": "missed, with an error in a change of 11%, against a bar of 3.5% and 22% for predicting no change", "least_change_taken_as_resolved": "13%"}, "mean bond length": {"bar": "missed, with an error in a change of 2.7% among films, against a bar of 2% and 22% for predicting no change", "least_change_taken_as_resolved": "4%"}, "mean coordination number": {"bar": "missed, with an error in a change of 13% (15% among films), against a bar of 10% and 69% for predicting no change", "least_change_taken_as_resolved": "17%"}}, "failed": {"Tauc gap, between like materials": "an error in a change of 29%, against a bar of 9% and 24% for predicting no change"}}, "remarks": ["Tauc's line is fitted to the cells' mean r²SCAN spectrum of independent electrons, raised by that much, where α is 100,000 to 400,000 cm⁻¹."], "density_g_per_cm3": {"mean": 5.3, "standard_error": 0.019, "cells": 6}, "youngs_modulus_gpa": {"mean": 18.709, "standard_error": 0.988, "cells": 6}, "refractive_index": {"mean": 4.333, "standard_error": 0.033, "cells": 4}, "tauc_gap_ev": {"mean": 0.737, "standard_error": 0.023, "cells": 4}, "mean_coordination": {"mean": 2.433, "standard_error": 0.022, "cells": 6}, "mean_bond_length_angstrom": {"mean": 2.649, "standard_error": 0.007, "cells": 6}, "formation_energy_ev_per_atom": {"mean": 0.086, "standard_error": 0.004, "cells": 6}, "reuss_lower_bound_on_youngs_modulus_gpa": 16.473, "neighbours": {"As": {"As": {"number": 0.699, "median_distance_angstrom": 2.517}, "Se": {"number": 0.914, "median_distance_angstrom": 2.429}, "Te": {"number": 1.403, "median_distance_angstrom": 2.658}}, "Se": {"As": {"number": 1.771, "median_distance_angstrom": 2.429}, "Te": {"number": 0.229, "median_distance_angstrom": 2.657}}, "Te": {"As": {"number": 0.821, "median_distance_angstrom": 2.658}, "Se": {"number": 0.069, "median_distance_angstrom": 2.657}, "Te": {"number": 1.333, "median_distance_angstrom": 2.853}}}, "spectrum": {"note": "Near and below the gap it includes the defect states that so fast a quench leaves.", "photon_energy_ev": [0.2, 0.7, 1.2, 1.7, 2.2, 2.7, 3.2, 3.7], "epsilon_2": [0.0, 6.587, 5.562, 13.041, 16.37, 17.058, 15.101, 12.548]}, "notes_on_the_results": {"remarks": ["Cell 1 gave no response to a field. Its gap in r²SCAN is under 0.25 eV, which is too narrow for a finite field.", "Cell 2 gave no response to a field. Its gap in r²SCAN is under 0.25 eV, which is too narrow for a finite field.", "Cell 3 gave no response to a field. Its gap in r²SCAN is under 0.25 eV, which is too narrow for a finite field.", "Cell 4 gave no response to a field. Its gap in r²SCAN is under 0.25 eV, which is too narrow for a finite field.", "HSE06's highest filled and lowest empty levels at Γ, which may be a defect's, lie 0.23, 0.28, 0.33, 0.25 eV apart in the cells. It puts the six levels on each side of the gap 0.30 eV further apart, on average, than r²SCAN does.", "The cells' own indices are 4.329, 4.279, 4.419, 4.321, and those cells' mean density is 5.314 g/cm³.", "These cells' mean spectrum absorbs at the index's wavelength (α is about 40,000 cm⁻¹), so that figure is the real part."]}, "run_times": ["melt and quench on a learned NEP in LAMMPS, and an anneal on PET-MAD-S 1.6, 6 runs (98 to 102 atoms): 668 to 723 s each on 4 vCPUs (Intel Xeon).", "r²SCAN+rVV10 relaxation in VASP, 6 runs (98 to 102 atoms): 1,027 to 2,093 s each on 16 vCPUs (AMD EPYC, Intel Xeon).", "a step, with no result, 4 runs: 88 to 158 s each on 16 vCPUs (AMD EPYC).", "r²SCAN+rVV10 elastic constants in VASP, 6 runs (98 to 102 atoms): 894 to 2,046 s each on 16 vCPUs (AMD EPYC, Intel Xeon).", "HSE06 levels in VASP, 4 runs (98 to 102 atoms): 189 to 269 s each on 16 vCPUs (AMD EPYC, Intel Xeon).", "r²SCAN optical spectrum in VASP, 4 runs (98 to 102 atoms): 376 to 1,090 s each on 16 vCPUs (AMD EPYC, Intel Xeon)."]}